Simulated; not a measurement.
{"formula": "MnTi2(PO4)3", "space_group": "R-3c", "property": "refractive index and optical absorption", "method": {"name": "r²SCAN+U by independent particles, moved to HSE06's gap, without excitons, local fields, phonons or spin–orbit coupling", "program": "dft", "known_error": "We have no test on magnets, and in our tests on 54 other crystals with direct gaps over 1.2 eV, it missed the refractive index measured below the gap by 3% on average."}, "notes": ["Those differ slightly, which adds to the error of any difference between the runs, and can by itself fail a check.", "In a magnet one shift for all transitions is crude, and those within an ion's own shell, which colour many such crystals, are missing.", "HSE06 can hold up moments and open a false gap in a compound that is really a metal, as many with one d electron or a mixed valence are.", "The onsets share the error of HSE06's gap. In our tests on 44 magnetic insulators of 3d metals, HSE06 missed the measured gap, mostly an edge of absorption, by 0.7 eV on average, and was usually too wide.", "Coordinates of k are in the reciprocal axes of the conventional cell.", "The remaining notes are on the crystal's structure and ground state.", "In our tests on oxides, the gap in r²SCAN with a U missed measured ones by 0.5 eV on average, and was about as often too wide as too narrow.", "r²SCAN+U can choose the wrong magnetic order, or give one to a crystal that really has none."], "caution": "Some of these results are doubtful; see the notes after them.", "structure": {"cell": {"a": 8.623, "c": 20.936}, "sites": [["Mn", "6b", 0, 0, 0], ["Ti", "12c", 0, 0, 0.1445], ["P", "18e", 0.2934, 0, 0.25], ["O", "36f", -0.003, 0.1914, 0.1901], ["O", "36f", 0.0196, 0.1856, 0.9219]], "relaxed_in": "r²SCAN+U (U = 1.7 eV on Mn and 1.4 eV on Ti)", "starting_structure": "a calculated one from the Materials Project"}, "values": {"refractive_index_at_long_wavelengths": 2.95, "electronic_permittivity": 8.69, "refractive_index_at_589_nm": 1.76, "refractive_index_at_589_nm_by_polarisation": {"across c": 1.86, "along c": 1.54}, "birefringence_at_long_wavelengths": 2.492, "birefringence_at_589_nm": 0.321, "abbe_number": null, "onset_of_direct_absorption_at_1_per_μm_eV": 0.42, "onset_above_band_gap_eV": 0.01, "onset_of_direct_absorption_at_10_per_μm_eV": 0.46, "direct_absorption_at_589_nm_per_μm": 0, "efficiency_of_an_ideal_solar_cell_0.5_μm_thick_by_direct_absorption_percent": 3.0}, "ground_state": {"method": "r²SCAN+U", "program": "dft", "energy_above_hull_meV_per_atom": 1, "magnetic_order": "ferrimagnetic", "kind_of_order_is_decided_in_this_method": false}, "notes_on_the_results": {"notes": ["Every transition is moved up by 0.19 eV, which makes the least direct gap 0.42 eV, as in HSE06. That is also its band gap, to within 0.02 eV.", "The transition across r²SCAN+U's least direct gap, at a point near k = (0.01, 0, 0.93), is weak: its Kane energy 2|p|²/m is 0.09 eV, as a mean over polarisations (0.00 across c and 0.28 along c). No transition at that point up to 3.0 eV higher has a mean Kane energy of 1 eV. But absorption is strong just above that gap, so the transition across the least direct gap doesn't describe the edge.", "Some polarisation reaches 1 per μm at 0.42 eV, and at 0.58 eV all of them do, a spread of 0.16 eV. By axis, it is first reached at 0.58 eV across c and 0.42 eV along c.", "Up to 7 eV, the mean ε₂, smoothed, has 5 peaks, of which the lowest in energy and the most prominent are 14 at 0.5 eV, 0.76 at 3.8 eV, 2.8 at 5.0 eV and 1.8 at 6.3 eV.", "The mean index rises by 0.1321 from 656 to 486 nm, for an Abbe number of 5.8, which doesn't count, since the crystal absorbs at or near those wavelengths.", "Sunlight (AM1.5G) offers 66.9 mA/cm² above the band gap of 0.41 eV, of which a film 500 nm thick on a mirror, with no reflection at its front, absorbs 23.1. With only the radiative loss of a perfect absorber with that gap, a film's efficiency would be 3.0%.", "Where absorption is strong near so narrow a direct gap, a small error in that gap changes the index greatly, even at long wavelengths. So the index, the permittivity and any birefringence may be far off.", "The remaining notes are on the crystal's structure and ground state.", "The magnetic order is undecided, since the lowest states are too close to rank with confidence."]}, "run_times": {"this_property": ["HSE06 single point with band energies, 2 runs (36 atoms, 16 k-points, spin-polarised): 2.5 min (bands at 7 k-points) and 3.1 min (bands at 11 k-points) on 16 vCPUs (AMD EPYC).", "PBEsol+U single point, 2 runs (36 atoms, 9 k-points, spin-polarised): 18 to 22 s each on 4 vCPUs (AMD EPYC).", "PBEsol+U search for the lowest filling of the orbitals (36 atoms, 9 k-points, spin-polarised, light settings): 3.7 min on 4 vCPUs (AMD EPYC).", "HSE06 single point with band energies (36 atoms, 16 k-points, bands at 7 k-points, spin-polarised): 8.7 min on 16 vCPUs (AMD EPYC).", "r²SCAN+U single point with independent-particle optics, 2 runs (36 atoms, 108 k-points, spin-polarised): 56 s (1 k-point for the optics, 71 empty bands) and 60 min (130 empty bands) on 16 vCPUs (AMD EPYC).", "Together these used 20 vCPU-hours."]}}